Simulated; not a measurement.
{"defect": "O in place of N", "place": "4.3 Å inside the electrode from interface 1", "stack": "amorphous HfO₂ between TiN(001) electrodes with 5.2 more O per nm²", "series": ["O in place of N, in a stack of amorphous HfO₂ between TiN(001) electrodes with 5.2 more O per nm², by its depth"], "model": "The clean cell has 301 atoms and an area of 116 Å², with sides of 10.8 and 10.8 Å. It repeats the electrode and the oxide with no vacuum, so it's a shorted capacitor with two interfaces, whose outer planes of metal are 20.0 Å apart. The electrode is 5 atomic planes of rock-salt TiN(001). It has r²SCAN's lattice. The oxide has 6 O atoms beyond its formula for each interface. So thin a glass lies partly in layers along the electrodes. In r²SCAN this glass's bands lie about 0.3 eV higher in its middle than near its faces, which a charged defect feels, and which the given edges average out. The learned potential PET-MAD melted the oxide and cooled it over 19 ps to its bulk's density, with springs that kept the electrode whole and the layers from mixing. r²SCAN took the lowest of 3 such stacks, tried 14 local disturbances on it (none of the last round lowered it by over 0.06 eV), and relaxed its atoms and period. It is one model, and a real interface has many structures. A barrier comes from a straight line through the oxide's inner potentials, extended towards the metal, though in a glass they can bend. ", "method": "Plane-wave PAW DFT, with waves that fade out about a cutoff of 510 eV and end at 561, a shifted 2×2×1 k-mesh and 0.2 eV of Gaussian smearing, extrapolated to none. The meta-GGA r²SCAN relaxed all the atoms. The screened hybrid HSE06, the meta-GGA LAK and the GGA PBEsol are single points on its structures. Each functional's last run had a search for lower electronic states, and a free spin unless a note says otherwise. A hybrid gives the oxide the widest gap of these, and is the least suited to the metal. The learned potential PET-MAD relaxed 11 starts at this site. r²SCAN relaxed 1 of the resulting forms. Before r²SCAN's lowest form was chosen, another learned potential relaxed 64 distortions of the best so far, which gave no new form to try. The lattice is the clean stack's. Every formation energy includes r²SCAN's step to a 4×4×1 mesh, which is +0.09 eV. The oxide's band edges are its bulk's in the same functional, lined up by the potential at its inner atoms. A glass's lie in the tails of its bands. The cell is neutral, so any charge on the defect comes from the electrodes, whose Fermi level sets it. Every value is for this cell's 8.6 × 10¹³ defects per cm², with no correction to a lone defect. Inside the oxide that density favours smaller charges, lowers a positive defect's levels and raises a negative one's. No value has vibrations or temperature.", "known_errors": "Against 10 measured barriers for electrons, in stacks with stoichiometric interfaces, HSE06 was 1.34 eV off on average (42% of their size), mostly too low. That failed our check, as it did no better between like cases than predicting no change. Against 8 measured barriers for electrons, in stacks with oxidised interfaces, HSE06 was 0.80 eV off on average (25% of their size), mostly too low. That failed our check, as it did no better between like cases than predicting no change. A defect's shift of the barrier had the measured sign in 9 of 9 cases in HSE06, as a median over sites, though 7 of those medians were under 0.1 eV. No formation energy or size of a shift was checked. Where this model's barriers differ from a real gate's, a defect inside the oxide can take another charge there, and its energy differs by about its charge times that. In r²SCAN, doubling the cell's area (at one k-point) lowered the formation energies of charged defects inside the oxide by 0.07 to 0.21 eV in HfO₂ (four cases, averaging 3.5% of their mean size) and by 0.4 to 0.5 eV in SiO₂ (three, 23%). It moved two in amorphous Al₂O₃ by −0.1 and +0.7 eV, the second of which had rebuilt the small cell's glass, and two at an interface by up to 0.06 eV. A harder search, from other random starts, agreed within 0.02 eV in 22 of 23 sampled cases, and lowered one O vacancy in a glass by 1.4 eV (23%). Both used only PET-MAD. Further starts from another learned potential lowered 5 of 50 cases by over 0.1 eV, by a median of 0.4 eV (19%) and up to 4.8, and the method says whether this case had those. No search annealed, so a lower form can still be missed, above all in a glass.", "conventions": "A formation energy exchanges atoms with O₂ molecules and N₂ molecules. Edges and peaks count from the Fermi level, and the near atoms' places from the defect, with z rising through the oxide from interface 1 to 2. The barrier runs from the Fermi level to the oxide's conduction edge. The bands' shift fades towards a far electrode because the two are shorted. The barrier's shift follows that of the bands back to the nearer interface, and a positive one raises the electrode's effective work function.", "the_site_in_the_clean_stack_in_r²SCAN": [{"atom": "N69", "bonds_angstrom": ["Ti 2.10", "Ti 2.11", "Ti 2.11", "Ti 2.12", "Ti 2.12", "Ti 2.12"], "bader_charge": -1.85}], "formation_energy_eV": {"HSE06": -1.49, "LAK": -1.62, "r²SCAN": -1.61, "PBEsol": -1.49}, "shift_of_that_barrier_eV": {"HSE06": -0.02, "LAK": -0.02, "r²SCAN": -0.02, "PBEsol": -0.02}, "agreement_of_the_functionals": {"formation_energy": "the same sign in all, with a spread of 0.13 eV, or 8% of its mean size", "shift_of_the_barrier": "within 0.02 eV of zero in all, with a spread of 0.00 eV"}, "relaxed_structure": {"r²SCAN": {"bonds_angstrom": {"O302": {"Ti76": 2.19, "Ti73": 2.19, "Ti72": 2.2, "Ti77": 2.21, "Ti49": 2.21, "Ti101": 2.24}}, "largest_move_of_a_host_atom_angstrom": {"within 5 Å": 0.11, "beyond": 0.03}, "near_atoms_angstrom": {"O302": [0.0, 0.0, 0.0], "Ti76": [0.42, -0.02], "Ti73": [-0.42, 0.01], "Ti72": [2.16, 0.42, 0.02], "Ti77": [-2.17, -0.41, -0.07], "Ti49": [0.04, 0.02, -2.21], "Ti101": [-0.03, 0.01, 2.24], "N99": [-2.07, -0.41, 2.08], "N61": [1.65, 2.48, 0.0], "N68": [2.48, -1.65, -0.02], "N75": [-1.66, -2.48, -0.04], "N70": [-2.49, 1.65, -0.02], "N38": [0.41, -2.13], "N39": [-0.41, -2.13], "N98": [0.4, 2.13], "N91": [-0.42, 2.05, 2.14], "N90": [0.42]}}}, "electrons": {"HSE06": {"bader_charges": {"O302": -1.5, "Ti76": 1.82, "Ti73": 1.83, "Ti72": 1.83, "Ti77": 1.83, "Ti49": 1.98, "Ti101": 1.99}, "their_changes_from_the_clean_stack": {"Ti76": -0.02, "Ti73": -0.02, "Ti72": -0.02, "Ti77": -0.02, "Ti49": 0.02, "Ti101": 0.03}, "spin_on_the_near_atoms_muB": 0.0, "shift_of_the_oxide's_bands_eV_by_distance_from_that_interface": {"4 Å": -0.02, "7 Å": -0.02, "10 Å": -0.02, "13 Å": -0.01, "16 Å": -0.01}}, "LAK": {"bader_charges": {"O302": -1.48, "Ti76": 1.85, "Ti73": 1.86, "Ti72": 1.86, "Ti77": 1.86, "Ti49": 2.0, "Ti101": 2.0}, "their_changes_from_the_clean_stack": {"Ti76": -0.02, "Ti73": -0.02, "Ti72": -0.02, "Ti77": -0.02, "Ti49": 0.02, "Ti101": 0.02}, "spin_on_the_near_atoms_muB": 0.0, "shift_of_the_oxide's_bands_eV_by_distance_from_that_interface": {"4 Å": -0.02, "7 Å": -0.02, "10 Å": -0.02, "13 Å": -0.01, "16 Å": -0.01}}, "r²SCAN": {"bader_charges": {"O302": -1.47, "Ti76": 1.79, "Ti73": 1.79, "Ti72": 1.79, "Ti49": 1.93, "Ti101": 1.94}, "their_changes_from_the_clean_stack": {"Ti76": -0.02, "Ti73": -0.01, "Ti72": -0.01, "Ti77": -0.01, "Ti49": 0.02, "Ti101": 0.03}, "spin_on_the_near_atoms_muB": 0.0, "shift_of_the_oxide's_bands_eV_by_distance_from_that_interface": {"4 Å": -0.02, "7 Å": -0.02, "10 Å": -0.02, "13 Å": -0.01, "16 Å": -0.01}}, "PBEsol": {"bader_charges": {"O302": -1.41, "Ti76": 1.7, "Ti73": 1.7, "Ti72": 1.7, "Ti77": 1.71, "Ti49": 1.83, "Ti101": 1.84}, "their_changes_from_the_clean_stack": {"Ti76": -0.01, "Ti73": -0.01, "Ti72": -0.01, "Ti77": -0.01, "Ti49": 0.02, "Ti101": 0.03}, "spin_on_the_near_atoms_muB": 0.0, "shift_of_the_oxide's_bands_eV_by_distance_from_that_interface": {"4 Å": -0.02, "7 Å": -0.02, "10 Å": -0.02, "13 Å": -0.01, "16 Å": -0.01}}}, "run_times": ["search of the defect's forms with the learned potential PET-MAD (301 atoms): 137 s on 16 vCPUs (AMD EPYC).", "relaxation with r²SCAN, 2 runs (301 atoms): 154 to 419 s each on 16 vCPUs (AMD EPYC).", "single point with r²SCAN, 4 runs (301 atoms): 286 to 824 s each on 32 vCPUs (AMD EPYC).", "relaxations with a learned potential, and not DFT (301 atoms): 13 s on one shared H100.", "single point with HSE06, 2 runs (301 atoms): 254 to 269 s each on one H200.", "single point with LAK, 2 runs (301 atoms): 704 to 907 s each on 32 vCPUs (AMD EPYC).", "single point with PBEsol, 2 runs (301 atoms): 631 to 632 s each on 32 vCPUs (AMD EPYC)."]}